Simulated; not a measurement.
{"formula": "Mg2CrPd8", "space_group": "C2/m", "property": "orbital make-up of the electronic states", "method": {"name": "r²SCAN, with Löwdin's projections of the states", "program": "our DFT code", "known_error": "In our tests on 61 crystals, our DFT code and VASP agreed within 0.05 eV on a centre and 1 point on a share nine times in ten, but another choice of orbitals often changes a share by 10 to 60% of itself, and typically moves a centre by 0.1 eV, or by 0.3 for an early metal's d and 0.7 for a metal's p."}, "notes": ["Our DFT code projects the states on free atoms' orbitals, made orthogonal by Löwdin's method, and our own script averages over energy, so counts and shares are approximate.", "A shell's centre is the mean energy of the middle 80% of its filled states, over all its element's atoms, and its marks are the means around their 10% and 90% points. Its count includes its share of the bonds, so a formally empty shell has one too.", "Energies are from the Fermi level, and states are counted down to −12 eV, or −17 for Cr 3d. A shell may have gaps between its marks, so its centre is a mean and needn't be a level. Weight in a distant band can pull a mark far out, and the centre too.", "Densities of states are of both spins, and are converged to about 5%, except beside narrow peaks and in dips. Those at the Fermi level are averaged over about 0.1 eV, so beside a steep edge they take in its tail.", "The rest of the states lies in shells that aren't named, such as most elements' outer s, or in no orbital, as between the atoms. Most metals' empty p shells aren't projected on, so their neighbours' counts and shares take in part of that weight.", "The remaining notes are on the crystal's structure and ground state.", "r²SCAN puts the magnetic metals Cr, Fe and Co too low in energy beside many of their compounds, so one that has been made can seem unstable, most of all where that element is among its competing phases.", "r²SCAN can give a metal moments that are too large, or that the real one lacks, and can choose the wrong order."], "values": {"filled_shells": {"Cr 3d": {"electrons_per_atom": 4.8, "centre_eV": -1.65, "lower_mark_eV": -4.1, "upper_mark_eV": -0.3}, "Pd 4d": {"electrons_per_atom": 9.4, "centre_eV": -2.59, "lower_mark_eV": -4.4, "upper_mark_eV": -0.7}}, "states_at_the_fermi_level_per_eV_per_atom": 0.72, "mean_states_per_eV_per_atom_in_ranges_from_the_fermi_level": {"−1.5 to 0 eV": 1.42, "−0.3 to 0 eV": 1.04, "0 to 0.3 eV": 0.46, "0 to 1.5 eV": 0.36}, "shares_at_the_fermi_level_percent": {"Pd 4d": 66, "Cr 3d": 19, "the rest": 14}, "states_at_the_fermi_level_per_eV_per_atom_of_its_element": {"Cr 3d": 1.53, "Pd 4d": 0.66}}, "structure": {"cell": {"a": 13.99, "b": 3.988, "c": 6.217, "beta": 106.49}, "sites": [["Mg", "4i", 0.2769, 0, 0.348], ["Cr", "2a", 0, 0, 0], ["Pd", "4i", 0.0944, 0, 0.4529], ["Pd", "4i", 0.179, 0, 0.912], ["Pd", "4i", 0.3612, 0, 0.8151], ["Pd", "4i", 0.4576, 0, 0.2724]], "relaxed_in": "r²SCAN", "starting_structure": "a calculated one from the Alexandria database"}, "ground_state": {"method": "r²SCAN", "program": "our DFT code", "energy_above_hull_meV_per_atom": 29, "magnetic_order": "antiferromagnetic"}, "notes_on_the_results": {"notes": ["Within 1.5 eV of the Fermi level the density of states, per eV and atom and averaged over about 0.1 eV, is highest (1.93) at −1.40 eV. Within 1.5 eV of the Fermi level it is lowest (0.32) at +0.35 eV."]}, "run_times": {"this_property": ["Our DFT code, r²SCAN single point with density of states (22 atoms, 6×6×6 k-mesh, 1,100-point k-mesh for the density of states, spin-polarised): 4.6 min on 16 vCPUs (AMD EPYC)."]}}